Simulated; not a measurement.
{"formula": "Nb2Co7", "space_group": "Fmmm", "property": "lattice thermal conductivity", "of": {"temperature_K": 600}, "method": {"name": "the phonons' Boltzmann equation with three-phonon, four-phonon and isotope scattering but none by electrons or spins, and wave-like tunnelling between branches, on forces from r²SCAN", "program": "The DFT code, phono3py 4.13 and FourPhonon 1.3, with our own scripts for the force constants", "known_error": "In our test on six metals, against the lattice's part in published calculations that have the electrons' scattering, three came within 15% and three were about 2 to 4 times too high, and four carbides and nitrides that we checked for their high values were 4 to 9 times too high."}, "notes": ["Its metals are perfectly ordered here, and a real alloy of them may not be. The conductivity is the ordered model's. Scattering by disorder is left out, so the disordered alloy's may be several times lower, above all where it mixes unlike masses.", "The conductivity is a mean over directions, for the perfect lattice as it is at 0 K, whether or not that survives to this temperature.", "The force constants were fitted to the forces in 132 randomly displaced supercells, without the long-range forces of Born charges, which need a gap.", "The forces are those of the ferromagnetic state that was calculated, at 0 K. Heat that the spins carry is left out, and so is their scattering of phonons. That scattering would lower the lattice's part, above all where the spins are disordered.", "In r²SCAN the crystal has no gap, or one of under 0.1 eV. Heat that electrons carry, which is most of a good metal's, is left out, and so is their scattering of phonons. In our test, InAs, InSb and black phosphorus, whose calculated gaps are under 0.1 eV, came within 13% of their measured conductivities. Cu, TiC and θ-TaN came within 15% of the lattice's part in published calculations that have that scattering, but W was 4 times as high. Al was about 2 to 3.5 times as high as published even without it. TiN, HfN, TaC and NbC, which were checked for their high values, were 4 to 9 times as high as published lattice parts.", "The strongest bonds set the cubic forces' share, which says little of a loosely held atom.", "The carriers' medians are weighted by the heat that each mode carries, and that of the free path needn't be the product of the other two. These medians follow whichever modes still carry the heat, so more scattering can raise them.", "Branches are counted from the lowest at each wavevector.", "The phonons' mesh has 1,100 wavevectors, and a listed mode's share of the heat is that of all its equivalent wavevectors together. The modes nearest Γ also stand for the longer waves that the mesh misses, so their shares, and those of the lowest frequencies, depend on the mesh.", "Tunnelling between branches is in the conductivity, and is left out of the shares of the heat and of the medians. Tunnelling isn't calculated again for any figure in grains, with one isotope or without four-phonon scattering.", "The grains' walls are taken to scatter every phonon.", "The heat capacity and the diffusivity too are the vibrations' alone.", "The supercells' electrons are smeared by 0.2 eV, which weakens any anomaly that comes from the Fermi surface.", "Wavevectors q are in the reciprocal axes of the conventional cell.", "The remaining notes are on the crystal's structure and ground state.", "r²SCAN puts the magnetic metals Cr, Fe and Co too low in energy beside many of their compounds, so one that has been made can seem unstable, most of all where that element is among its competing phases.", "r²SCAN can give a metal moments that are too large, or that the real one lacks, and can choose the wrong order."], "structure": {"cell": {"a": 4.455, "b": 8.308, "c": 11.885}, "sites": [["Nb", "8i", 0, 0, 0.3665], ["Co", "4a", 0, 0, 0], ["Co", "8e", 0.25, 0.25, 0], ["Co", "16m", 0, 0.1625, 0.1764]], "relaxed_in": "r²SCAN", "starting_structure": "a calculated one from the Materials Cloud three-dimensional crystals database, as copied in the data set Massive Atomic Diversity"}, "values": {"conductivity_W_per_m_K": 5.0, "conductivity_by_axis_W_per_m_K": {"a": 5.5, "b": 5.0, "c": 4.5}, "isotopically_pure_conductivity_W_per_m_K": 5.0, "conductivity_in_100_nm_grains_W_per_m_K": 4.2, "lattice_thermal_diffusivity_mm2_per_s": 1.5, "isochoric_heat_capacity_MJ_per_m3_K": 3.32, "heat_carriers": {"median_free_path_nm": 8.6, "median_speed_km_per_s": 2.4, "median_lifetime_ps": 3.7, "percent_of_heat_capacity_that_carries_half_the_heat": 2.7}, "frequency_below_which_heat_is_carried_cm-1": {"50%": 92, "90%": 211}, "percent_of_heat_by_frequency_cm-1": {"0 to 25": 4, "25 to 50": 18, "50 to 75": 17, "75 to 100": 17, "100 to 125": 10, "125 to 150": 7, "150 to 175": 7, "175 to 200": 7, "200 to 225": 5, "225 to 250": 4, "over 250": 4}, "percent_of_heat_by_branch": {"1": 20, "2": 18, "3": 22, "4": 5, "5": 3, "6": 1, "7 to 27": 29}, "modes_that_carry_the_most_heat": [{"branch": 3, "at": "q = (0, 1/5, 0)", "equivalent_wavevectors": 2, "frequency_cm-1": 47, "speed_km_per_s": 5.7, "lifetime_ps": 22, "percent_of_heat": 2.3}, {"branch": 3, "at": "q = (0, 1/5, 1/5)", "equivalent_wavevectors": 4, "frequency_cm-1": 57, "speed_km_per_s": 5.6, "lifetime_ps": 14, "percent_of_heat": 2.2}, {"branch": 3, "at": "q = (1/11, 1/5, 1/5)", "equivalent_wavevectors": 8, "frequency_cm-1": 68, "speed_km_per_s": 5.2, "lifetime_ps": 8.1, "percent_of_heat": 1.9}, {"branch": 3, "at": "q = (0, 0, 1/5)", "equivalent_wavevectors": 2, "frequency_cm-1": 33, "speed_km_per_s": 5.9, "lifetime_ps": 26, "percent_of_heat": 1.8}, {"branch": 2, "at": "q = (0, 0, 1/5)", "equivalent_wavevectors": 2, "frequency_cm-1": 17, "speed_km_per_s": 3.0, "lifetime_ps": 73, "percent_of_heat": 1.3}, {"branch": 3, "at": "q = (1/11, 0, 1/5)", "equivalent_wavevectors": 4, "frequency_cm-1": 49, "speed_km_per_s": 5.4, "lifetime_ps": 9.9, "percent_of_heat": 1.3}, {"branch": 3, "at": "q = (1/11, 1/5, 0)", "equivalent_wavevectors": 4, "frequency_cm-1": 61, "speed_km_per_s": 5.4, "lifetime_ps": 7.8, "percent_of_heat": 1.1}, {"branch": 3, "at": "q = (1/11, 1/5, 2/5)", "equivalent_wavevectors": 8, "frequency_cm-1": 85, "speed_km_per_s": 4.9, "lifetime_ps": 6.0, "percent_of_heat": 1.0}], "heat_capacity_weighted_anharmonic_linewidth_percent_of_frequency": 1.5, "cubic_forces_at_classical_thermal_displacements_percent_of_harmonic": 19, "four_phonon_percent_of_heat_carrying_phonons_scattering": 15, "tunnelling_percent_of_conductivity": 7}, "ground_state": {"method": "r²SCAN", "program": "dft", "energy_above_hull_meV_per_atom": 11, "magnetic_order": "ferromagnetic"}, "notes_on_the_results": {"notes": ["The conductivity would be 20% higher without four-phonon scattering, and unchanged in the relaxation-time approximation.", "Our own correction for the longest sound waves, which phono3py's mesh samples poorly, gives 8% of the conductivity.", "A separate calculation of its harmonic spectrum, by frozen waves, found no imaginary mode at its own wavevectors.", "The remaining notes are on the crystal's structure and ground state.", "The crystal's relaxation began in space group C2/m with 9 atoms in the primitive cell, and ended within 0.03 Å of the higher symmetry of space group Fmmm."]}, "run_times": {"this_property": ["Drawing of randomly displaced supercells: 1 s on 4 vCPUs (AMD EPYC).", "r²SCAN single point, 136 runs (spin-polarised): from 39 s (27 atoms, 48 k-points) to 3.3 min (45 atoms, 96 k-points) on 16 vCPUs (AMD EPYC), summing to 3.4 h.", "phono3py and FourPhonon, phonon Boltzmann transport with three-phonon scattering and randomly sampled four-phonon processes, after a fit of force constants to given forces (9 atoms, 1,100 three-phonon q-points): 4.5 min on 16 vCPUs (Intel Xeon).", "Together these used 56 vCPU-hours."]}}